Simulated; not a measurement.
{"formula": "Ni5IrGa6", "space_group": "C2/m", "property": "relaxed structure and formation energy", "method": {"name": "r²SCAN", "program": "dft", "known_error": "On alloys and other crystals with few anions or none in our tests, it missed measured formation enthalpies by 0.05 eV per atom and volumes by 1.5% on average. Its competing phases and elements may have used any of our builds. Put on one zero, their energies agreed within 0.13 meV per atom in nine of ten, but about one magnetic run in fifty ended in another state."}, "notes": ["A learned potential took the relaxation's first steps, and DFT finished it. No distortion of lower symmetry was looked for, except any that an order of spins or orbitals brings, so the crystal may be unstable against one.", "The values with spin–orbit coupling rest on a further run, with no atom moved. All the others leave it out.", "The hull is built from a list of measured and predicted phases of these elements, in the same method. Most of those were relaxed by a learned potential and then loosely by DFT, which in a few left the potential's cell as it was.", "In our tests the cohesive energies of 22 transition metals missed by 0.4 eV per atom on average, and a compound carries its elements' errors in proportion.", "The states at the Fermi level are averaged over about 0.1 eV.", "A label such as Ni1 counts that element's sites, in the structure's order.", "The formation energy is relative to ferromagnetic fcc Ni, fcc Ir and α-Ga.", "Our list of phases has no other structure of this formula, so none was compared."], "values": {"formation_energy_eV_per_atom": -0.357, "energy_above_hull_meV_per_atom": 62, "cohesive_energy_eV_per_atom": 4.31, "band_gap_eV": 0.0, "states_at_fermi_level_per_eV_per_atom": 0.49, "unenhanced_sommerfeld_coefficient_mJ_per_K2_per_mol_of_atoms": 1.15, "density_g_per_cm3": 10.16, "volume_Å3_per_atom": 12.32, "magnetic_order": "none", "formation_energy_with_spin_orbit_eV_per_atom": -0.353, "band_gap_with_spin_orbit_eV": 0.0, "states_at_fermi_level_with_spin_orbit_per_eV_per_atom": 0.49, "dimensions_of_bonding": 3, "is_polar": false, "nearest_neighbours_Å": {"Ni–Ga": 2.47, "Ir–Ga": 2.56}, "neighbours": {"Ni1": "8 Ga (4 at 2.48 and 4 at 2.55 Å), 2 Ir at 2.84 Å and 4 Ni (2 at 2.94 and 2 at 2.97 Å)", "Ni2": "8 Ga (2 at 2.47, 4 at 2.49 and 2 at 2.54 Å) and 5 Ni at 2.81 to 2.97 Å", "Ni3": "8 Ga (4 at 2.51, 2 at 2.53 and 2 at 2.56 Å), 3 Ni (1 at 2.81 and 2 at 2.84 Å) and 2 Ir at 2.90 Å", "Ir": "8 Ga (4 at 2.56 and 4 at 2.59 Å) and 6 Ni (2 at 2.84 and 4 at 2.90 Å)", "Ga1": "6 Ni (2 at 2.48, 2 at 2.49 and 2 at 2.51 Å), 2 Ir at 2.56 Å and 1 Ga at 2.69 Å", "Ga2": "7 Ni at 2.47 to 2.56 Å, 1 Ir at 2.59 Å and 6 Ga at 2.73 to 3.00 Å"}, "lowest_mixture_of_other_formulas": [{"formula": "NiGa", "space_group": "P6/mmm", "share_of_atoms": 0.472, "formation_energy_eV_per_atom": -0.402, "structure_is_by_analogy": true}, {"formula": "Ni13Ga9", "space_group": "C2/m", "share_of_atoms": 0.306, "formation_energy_eV_per_atom": -0.376, "structure_is_from": "the Materials Project"}, {"formula": "Ir3Ga5", "space_group": "P-4n2", "share_of_atoms": 0.222, "formation_energy_eV_per_atom": -0.517, "structure_is_from": "the Materials Project"}], "energy_above_that_mixture_meV_per_atom": 62}, "structure": {"cell": {"a": 13.025, "b": 5.679, "c": 4.171, "beta": 106.62}, "sites": [["Ni", "2a", 0, 0, 0], ["Ni", "4i", 0.1678, 0, 0.6451], ["Ni", "4i", 0.3385, 0, 0.3565], ["Ir", "2b", 0, 0.5, 0], ["Ga", "4h", 0, 0.237, 0.5], ["Ga", "8j", 0.1715, 0.244, 0.1573]], "relaxed_in": "r²SCAN", "before_relaxation": {"source": "a calculated one from the Alexandria database", "space_group": "C2/m", "cell": {"a": 13.058, "b": 5.862, "c": 4.189, "beta": 106.51}, "sites": [["Ni", "2a", 0, 0, 0], ["Ni", "4i", 0.1682, 0, 0.6465], ["Ni", "4i", 0.3374, 0, 0.354], ["Ir", "2b", 0, 0.5, 0], ["Ga", "4h", 0, 0.2377, 0.5], ["Ga", "8j", 0.1709, 0.2439, 0.158]]}}, "notes_on_the_results": {"notes": ["The NiGa in the mixture lies 41 meV per atom below a measured form, which is in space group Pm-3m (COD 1523760).", "No lower state came from starting with parallel or opposed spins."]}, "run_times": {"relaxation_and_ground_state": ["The learned potential PET-OMat, first guess at the structure, which DFT may not use (12 atoms): 8 s on 4 vCPUs (AMD EPYC).", "r²SCAN single point, 2 runs (12 atoms): 14 s (224 k-points, light settings) and 20 s (64 k-points, spin-polarised) on 4 vCPUs (Intel Xeon).", "r²SCAN single point, 9 runs: from 6 s (12 atoms, 224 k-points, spin-polarised, light settings) to 28 s (24 atoms, 112 k-points, spin-polarised, light settings) on 16 vCPUs, summing to 2.4 min.", "r²SCAN relaxation, 2 runs (12 atoms): 24 s (243 k-points, 9 steps) and 24 s (576 k-points, 6 steps) on 16 vCPUs (Intel Xeon).", "r²SCAN single point with band energies (12 atoms, 320 k-points, bands at 418 k-points): 55 s on 16 vCPUs (Intel Xeon).", "r²SCAN single point with density of states (12 atoms, 135 k-points, 1,080-point k-mesh for the density of states): 22 s on 16 vCPUs (Intel Xeon).", "r²SCAN+SOC single point with density of states (12 atoms, 135 k-points, 1,080-point k-mesh for the density of states): 44 s on 16 vCPUs (AMD EPYC).", "Together these used 86 vCPU-minutes."]}}